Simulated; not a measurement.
{"material": "Ni3Sn", "structure_type": "space group Pmmn", "space_group": "Pmmn (59)", "method": "Plane-wave PAW DFT, on a perfect, fully ordered crystal. r²SCAN, PBEsol and RPBE each relaxed it at 0 K within its space group, and searched its primitive cell for a lower electronic or magnetic state. Each keeps its own lattice. The main method is r²SCAN, whose lattice and moments any further method takes, with no such search. Spin–orbit coupling is left out unless it's named. Each film or square line is a flawless single crystal at 295 K, with the bulk's bands, and with walls that are assumed to scatter every electron diffusely. Grain boundaries, liners, surface states and confinement are left out, so the narrowest widths only show that model's limit. It's solved in the relaxation-time approximation, in which each state takes the transport time of the nearest patch of the Fermi surface in the bulk's full Boltzmann solution for scattering by phonons. A mean is over 192 evenly spread orientations, as for long grains in series.", "lab_check": "This model passed its lab check on elemental metals' films. With diffuse faces the main method differed from 16 measured rises in resistivity of thin single-crystal films, of 6 elemental metals and nearly all from one laboratory, by 39% on average (12 too low), where our limit for passing is 50%, and gave about half of the one magnet's. It differed from 12 less certain values by a factor of 1.5 on average. An earlier study of this model missed a stricter limit on more films. Lines are unchecked. No compound has a firm check.", "conventional_cell_by_method": {"r²SCAN": {"a_A": 4.2245, "b_A": 5.2791, "c_A": 4.4954}, "PBEsol": {"a_A": 4.2081, "b_A": 5.2572, "c_A": 4.4909}, "RPBE": {"a_A": 4.3139, "b_A": 5.3911, "c_A": 4.5991}}, "primitive_cell_in_r²SCAN": {"vectors_A": [[4.2245, 0.0, 0.0], [0.0, 5.2791, 0.0], [0.0, 0.0, 4.4954]], "fractional_sites": [["Ni", 0.0, 0.0, 0.1957], ["Ni", 0.5, 0.5, 0.8043], ["Ni", 0.0, 0.2522, 0.6689], ["Ni", 0.0, 0.7478, 0.6689], ["Ni", 0.5, 0.7522, 0.3311], ["Ni", 0.5, 0.2478, 0.3311], ["Sn", 0.0, 0.5, 0.1705], ["Sn", 0.5, 0.0, 0.8295]]}, "largest_difference_from_a_fuller_solution_on_the_Cartesian_axes_at_5_to_20_nm_percent": {"r²SCAN": 1.3, "PBEsol": 1.5, "RPBE": 1.5, "r²SCAN with spin–orbit coupling": 1.2}, "widths_nm": [2, 3, 4, 5, 7, 10, 15, 20, 30, 50], "mean_resistivity_uohm_cm": {"r²SCAN": {"bulk": 7.92, "film": [30.3, 23.6, 20.0, 17.8, 15.1, 13.0, 11.3, 10.4, 9.54, 8.85], "line": [59.0, 42.2, 33.7, 28.6, 22.6, 18.1, 14.6, 12.9, 11.1, 9.75]}, "PBEsol": {"bulk": 7.55, "film": [29.6, 23.0, 19.5, 17.3, 14.7, 12.6, 10.9, 10.0, 9.16, 8.47], "line": [58.2, 41.6, 33.1, 28.0, 22.2, 17.7, 14.2, 12.5, 10.7, 9.37]}, "RPBE": {"bulk": 9.11, "film": [32.8, 25.7, 21.9, 19.5, 16.7, 14.4, 12.6, 11.7, 10.8, 10.1], "line": [62.5, 44.9, 36.0, 30.6, 24.4, 19.7, 16.1, 14.2, 12.4, 11.0]}, "r²SCAN with spin–orbit coupling": {"bulk": 8.19, "film": [31.0, 24.2, 20.5, 18.3, 15.5, 13.4, 11.6, 10.7, 9.82, 9.12], "line": [60.2, 43.1, 34.4, 29.2, 23.2, 18.6, 15.0, 13.2, 11.4, 10.0]}}, "least_and_most_of_the_orientations_tried_in_r²SCAN_uohm_cm": {"film": {"5 nm": [12.7, 25.8], "10 nm": [10.0, 17.8], "20 nm": [8.46, 13.4]}, "line": {"5 nm": [21.7, 40.8], "10 nm": [14.8, 25.0], "20 nm": [10.7, 17.0]}}, "by_top_face_in_r²SCAN_uohm_cm": {"(001), with the current along [100]": {"film": {"5 nm": 12.7, "10 nm": 10.0, "20 nm": 8.46}, "line": {"5 nm": 23.1, "10 nm": 14.9, "20 nm": 10.7}}, "(001), with the current at right angles to [100]": {"film": {"5 nm": 22.3, "10 nm": 16.6, "20 nm": 13.1}, "line": {"5 nm": 40.0, "10 nm": 24.5, "20 nm": 16.6}}, "(100), with the current along [001]": {"film": {"5 nm": 13.0, "10 nm": 10.6, "20 nm": 9.14}, "line": {"5 nm": 28.8, "10 nm": 17.8, "20 nm": 12.3}}, "(100), with the current at right angles to [001]": {"film": {"5 nm": 18.0, "10 nm": 14.4, "20 nm": 12.1}, "line": {"5 nm": 40.0, "10 nm": 24.5, "20 nm": 16.6}}, "(010), with the current along [100]": {"film": {"5 nm": 15.9, "10 nm": 11.5, "20 nm": 9.12}, "line": {"5 nm": 23.1, "10 nm": 14.9, "20 nm": 10.7}}, "(010), with the current at right angles to [100]": {"film": {"5 nm": 19.7, "10 nm": 13.7, "20 nm": 10.5}, "line": {"5 nm": 28.8, "10 nm": 17.8, "20 nm": 12.3}}, "(110), with the current along [001]": {"film": {"5 nm": 18.2, "10 nm": 12.8, "20 nm": 10.0}, "line": {"5 nm": 29.1, "10 nm": 18.0, "20 nm": 12.5}}, "(110), with the current at right angles to [001]": {"film": {"5 nm": 20.2, "10 nm": 14.3, "20 nm": 11.2}, "line": {"5 nm": 31.6, "10 nm": 19.9, "20 nm": 13.9}}, "(101), with the current along [010]": {"film": {"5 nm": 25.8, "10 nm": 17.8, "20 nm": 13.4}, "line": {"5 nm": 40.8, "10 nm": 25.0, "20 nm": 17.0}}, "(101), with the current at right angles to [010]": {"film": {"5 nm": 17.8, "10 nm": 12.7, "20 nm": 9.91}, "line": {"5 nm": 27.1, "10 nm": 17.2, "20 nm": 12.1}}, "(011), with the current along [100]": {"film": {"5 nm": 14.7, "10 nm": 10.9, "20 nm": 8.81}, "line": {"5 nm": 23.2, "10 nm": 15.0, "20 nm": 10.8}}, "(011), with the current at right angles to [100]": {"film": {"5 nm": 17.9, "10 nm": 13.2, "20 nm": 10.8}, "line": {"5 nm": 26.5, "10 nm": 17.7, "20 nm": 13.1}}, "(111), with the current along [10-1]": {"film": {"5 nm": 16.3, "10 nm": 12.0, "20 nm": 9.6}, "line": {"5 nm": 27.0, "10 nm": 17.1, "20 nm": 12.0}}, "(111), with the current at right angles to [10-1]": {"film": {"5 nm": 19.2, "10 nm": 14.1, "20 nm": 11.4}, "line": {"5 nm": 36.0, "10 nm": 22.0, "20 nm": 15.1}}}, "mean_resistivity_of_a_10_nm_line": {"range_across_methods_as_percent_of_their_mean": 11.0, "over_copper's_in_the_same_functional": {"r²SCAN": 2.23, "PBEsol": 2.21, "RPBE": 2.27, "r²SCAN with spin–orbit coupling": 2.29}}, "mean_resistivity_of_a_5_nm_line": {"range_across_methods_as_percent_of_their_mean": 9.0, "over_copper's_in_the_same_functional": {"r²SCAN": 1.97, "PBEsol": 1.95, "RPBE": 1.99, "r²SCAN with spin–orbit coupling": 2.01}}, "run_times": ["r²SCAN relaxation of the crystal, with a search for lower electronic states, in the DFT code (8 atoms): 130 s on 32 vCPUs (Intel Xeon).", "PBEsol relaxation of the crystal, with a search for lower electronic states, in the DFT code (8 atoms): 109 s on 32 vCPUs (AMD EPYC 9755).", "RPBE relaxation of the crystal, with a search for lower electronic states, in the DFT code (8 atoms): 52 s on 32 vCPUs (AMD EPYC).", "r²SCAN phonons and phonon-limited resistivity, in the DFT code (8 atoms): 134 s on one H100.", "PBEsol phonons and phonon-limited resistivity, in the DFT code (8 atoms): 98 s on one H100.", "RPBE phonons and phonon-limited resistivity, in the DFT code (8 atoms): 2,501 s on 32 vCPUs (AMD EPYC 9755).", "r²SCAN with spin–orbit coupling phonons and phonon-limited resistivity, in the DFT code (8 atoms): 606 s on one H100."]}